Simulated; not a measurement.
{"formula": "Ba2ScTaO6", "space_group": "Fm-3m", "property": "Seebeck coefficient against doping and temperature", "of": {"carriers": "holes"}, "method": {"name": "Boltzmann equation at a constant relaxation time, on HSE06's bands with spin–orbit coupling, as our own script fitted them to its levels and r²SCAN's", "program": "The DFT code and BoltzTraP2 26.3.1", "known_error": "In our only tests with gaps over 1 eV in r²SCAN, on three oxides and TiCoSb, whose gaps reach 2.2 eV, it fell short of all 14 measured coefficients, typically by a third."}, "notes": ["BoltzTraP2 interpolated the bands from 81 k-points that symmetry leaves distinct, and misses further points near the edges by about 1 meV.", "Each mass is that of one parabolic band with as many holes and the same conductivity or Seebeck coefficient.", "While one sign of carrier conducts, the coefficient depends on how the relaxation time changes with energy, and not on its length. The second set of values has scattering in proportion to the density of states, which in doped crystals missed measurements by more, nearly always falling short, and sometimes had the wrong sign.", "Doping only moves the Fermi level in the static crystal's bands, which is crude at 10²¹ per cm³. Phonon drag and polarons are left out, and whether the crystal can be so doped or so heated isn't calculated.", "The remaining notes are on the crystal's structure and ground state.", "In a wide-gap oxide of Ti, V, Nb, Ta, Mo or W, the gap in r²SCAN is typically 0 to 15% below the measured edge of absorption, by our tests."], "caution": "Some of these results are doubtful; see the notes after them.", "values": {"net_doping_per_cm3": [1e+18, 1e+19, 1e+20, 1e+21], "seebeck_coefficient_microvolt_per_K": {"300 K": [741, 543, 346, 161], "600 K": [815, 617, 419, 223], "900 K": [850, 652, 453, 255]}, "seebeck_coefficient_with_scattering_by_density_of_states_microvolt_per_K": {"300 K": [680, 482, 290, 135], "600 K": [786, 588, 391, 202], "900 K": [826, 628, 430, 234]}, "conductivity_over_relaxation_time_1e18_per_ohm_m_s": {"300 K": [0.014, 0.14, 1.4, 14], "600 K": [0.013, 0.14, 1.3, 13], "900 K": [0.013, 0.13, 1.3, 13]}, "fermi_level_below_the_valence_band_top_eV": {"300 K": [-0.15, -0.09, -0.03, 0.05], "600 K": [-0.36, -0.24, -0.12, 0.01], "900 K": [-0.59, -0.41, -0.23, -0.04]}, "conductivity_mass_in_electron_masses": {"300 K": [2.0, 2.0, 2.0, 2.0], "600 K": [2.1, 2.1, 2.1, 2.1], "900 K": [2.2, 2.2, 2.2, 2.2]}, "seebeck_mass_in_electron_masses": {"300 K": [6.8, 6.8, 6.8, 6.7], "600 K": [6.0, 6.0, 6.0, 5.8], "900 K": [5.3, 5.3, 5.3, 5.1]}, "highest_power_factor_over_relaxation_time_1e10_W_per_m_K2_s": {"300 K": 36, "600 K": 66, "900 K": 82}, "doping_at_that_power_factor_per_cm3": {"300 K": 1e+21, "600 K": 1e+21, "900 K": 1e+21}, "seebeck_coefficient_at_that_power_factor_microvolt_per_K": {"300 K": 161, "600 K": 223, "900 K": 255}, "gap_of_these_bands_eV": 4.61}, "structure": {"cell": {"a": 8.237}, "sites": [["Ba", "8c", 0.25, 0.25, 0.25], ["Sc", "4a", 0, 0, 0], ["Ta", "4b", 0.5, 0.5, 0.5], ["O", "24e", 0.2574, 0, 0]], "relaxed_in": "r²SCAN", "starting_structure": "a calculated one from the Materials Project"}, "ground_state": {"method": "r²SCAN", "program": "dft", "energy_above_hull_meV_per_atom": 0, "magnetic_order": "none"}, "notes_on_the_results": {"notes": ["The bands are r²SCAN's, corrected by a fit to HSE06's own levels at 52 k-points. Near the edges the fit misses a point that is left out of it by about 1 meV, on average.", "The bands have a gap of 4.61 eV, against a gap of 3.56 eV in r²SCAN with spin–orbit coupling.", "Within 0.3 eV of their top, the valence bands have maxima at Γ (one valley, shared by 2 bands), at Γ (one valley, 0.02 eV lower) and at Γ (one valley, shared by 2 bands, 0.17 eV lower).", "The highest power factor is sought among the dopings of 10¹⁷ to 10²¹ per cm³ that give the coefficient the carriers' own sign, and leave the Fermi level within 0.5 eV of the gap. At 300, 600 and 900 K it is still rising at one of those limits."]}, "run_times": {"this_property": ["r²SCAN+SOC single point with band energies, 4 runs (10 atoms, 4×4×4 k-mesh): from 8 s (bands at 4 k-points) to 17 s (bands at 18 k-points) on 4 vCPUs, summing to 49 s.", "r²SCAN+SOC single point with band energies (10 atoms, 4×4×4 k-mesh, bands at 59 k-points): 17 s on 16 vCPUs (AMD EPYC).", "Gaussian-process model of a hybrid's correction to the bands, 3 runs: 1 to 2 s each on 4 vCPUs, summing to 5 s.", "HSE06+SOC single point with band energies, 2 runs (10 atoms, 3×3×3 k-mesh, light settings): 44 s (bands at 20 k-points) and 63 s (bands at 28 k-points) on 16 vCPUs (AMD EPYC).", "BoltzTraP2, band interpolation and Boltzmann transport (10 atoms, 12 bands, 81 irreducible k-points): 9 s on 4 vCPUs (Intel Xeon).", "BoltzTraP2, band interpolation and search for valleys (10 atoms, 12 bands, 81 irreducible k-points): 3 s on 4 vCPUs (Intel Xeon).", "Together these used 37 vCPU-minutes."]}}